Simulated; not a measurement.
{"fragment": "ZrI", "formula": "ZrI", "face": "D0₂₃-ZrAl₃(110)", "about": "Part of a network of reactions for the thermal atomic layer deposition of ZrAl3 on itself. The slab was cut from the crystal at rev-vdW-DF2's lattice (a = 4.007, c = 17.296 Å), and is 8.6 Å thick, with its lowest 57% of atoms held and Al outermost. In rev-vdW-DF2 it had the lowest surface energy of 26 endings of 5 low-index faces that aren't polar, each in its smallest cell, at chemical potentials midway between those of the film's equilibria with its two neighbouring solids. In rev-vdW-DF2's tests of this slab with Cl, CO and an adatom, a finer k-mesh than the energies' moved an energy of adsorption by up to 0.03 eV (1.9%), a wider cell (where the site was the same) by 0.01 eV (0.7%), and more held layers by 0.05 eV (3.6%), where the percentages are of those energies' mean size. The film is taken to be this form of the crystal, though it may grow in another, or be amorphous.", "method": "Plane-wave PAW DFT. rev-vdW-DF2 made the structures and vibrations, from starts that learned potentials proposed, and r²SCAN+rVV10, optB88-vdW and RPBE are single points on those structures. optB88-vdW is close kin to rev-vdW-DF2, so their agreement shows little, and RPBE has no dispersion, so it binds large fragments too weakly. A star marks what is adsorbed. Each fragment is alone in its cell on a clean face, where a film that grows is crowded and rough. Energies are electronic, with no zero-point energy unless they say so. The slab is Al66Zr18, with its lowest 48 atoms held, in a cell of 1.47 nm² by 25 Å, with a dipole correction. Its k-mesh is 2×2 shifted for structures and 3×3 shifted for energies, which are extrapolated from a Gaussian smearing of 0.2 eV. Each energy had a search for lower electronic states. rev-vdW-DF2's also tested for a magnet, and the other methods have spin only where it found one. Free molecules and solids were relaxed in rev-vdW-DF2 too, in cells and meshes of their own, and each method has one cutoff for them and the slab. Atoms count as bonded within 1.22 times the sum of their covalent radii plus 0.1 Å, and hollows of different stacking aren't told apart. Wavenumbers are with the slab held still, so by the reduced mass the stretch of a bond to one of its atoms is too low, by up to about half where that atom is much the lighter.", "search": "The learned potential PET-MAD relaxed 40 starts, which were made by docking it at random sites. It then tried 16 changes to the lowest. Another learned potential relaxed 48 more starts. DFT relaxed 2 of the proposed structures.", "known_errors": ["Against 9 binding energies of H, O and small molecules on Ru, Rh and Ir, derived from measurements, the mean absolute error was 0.33 eV (29% of the mean size) in rev-vdW-DF2, 0.49 (43%) in r²SCAN+rVV10, 0.33 (29%) in optB88-vdW and 0.29 (25%) in RPBE. In rev-vdW-DF2, all of them were too strong. RPBE's error is mostly that of NH₃ and two alkanes, which it binds too weakly or not at all. In rev-vdW-DF2, 7 differences between them of over 0.2 eV (0.61 on average) were 25% off, and 100% had the right sign. So rev-vdW-DF2 missed our pass mark (0.2 eV and 25%, with differences under 50% off and 85% right in sign). Trends between faces are barely tested. No measured case had a halogen, a precursor or a large ligand, or was on Mo or a compound.", "In all 26 whole reactions that were checked against tabulated enthalpies (of metal halides, carbonyls and RuO₄), all four methods put the way from the gaseous precursor to the film too far uphill, by a mean 1.6 to 1.9 eV a molecule (47% to 57% of the mean size). Their spread doesn't show this error, and how it's shared among the steps is unknown.", "A random 75 early fragments were searched again, about three times as hard and from another seed. In rev-vdW-DF2 that found a state over 0.1 eV lower (3% of a mean formation energy) in 6 of them, by at most 0.8 eV. The larger ones among them had had about 50 to 65 starts on PET-MAD, where later ones have 112."], "formation_energy_eV": {"reaction": "Zr(solid) + HI(g) → ZrI* + 0.5 H2(g)", "rev-vdW-DF2": -2.05, "r²SCAN+rVV10": -2.28, "optB88-vdW": -2.13, "RPBE": -2.01, "range": "0.27 eV, 13% of their mean size (0.23 eV without RPBE)", "signs": "agree"}, "in_rev-vdW-DF2": {"bonded": "Zr to 5 Al", "bonds_to_the_slab_Å": {"Zr1–Al(s)": [2.75, 2.85, 2.85, 2.9, 2.9]}, "own_bonds_Å": {"Zr1–I2": 2.73}, "bader_charge_e": 0.47, "bader_charges_e": {"Zr1": 1.04, "I2": -0.57}, "work_function_eV": {"clean": 4.21, "with_it": 4.75}, "largest_move_of_a_slab_atom_Å": 0.4, "wavenumbers_cm-1": "11 13 90 111 149 246", "poses_and_their_eV_above_it_on_the_structures_mesh": [["Zr to 5 Al", 0.0], ["Zr to 5 Al and 1 Zr; I to 1 Al", 0.72]], "structure_Å": "Zr1 0.00 0.00 1.23; I2 0.21 -0.23 3.95; Al(s) -0.04 0.04 -1.52; Al(s) -2.57 0.53 0.12; Al(s) -0.58 2.56 0.11; Al(s) 0.50 -2.48 -0.19; Al(s) 2.48 -0.46 -0.19"}, "run_times": ["a search for a fragment's poses with the learned potential PET-MAD (86 atoms): 173 s on 16 vCPUs (AMD EPYC).", "relaxations with a learned potential, and not DFT (86 atoms): 8 s on one shared H100.", "rev-vdW-DF2 relaxation of a slab, 3 runs (84 to 86 atoms): 34 to 156 s each on 16 vCPUs (AMD EPYC, Intel Xeon).", "rev-vdW-DF2 single point on a slab, with a search for lower electronic states, 3 runs (84 to 86 atoms): 63 to 272 s each on 16 vCPUs (AMD EPYC, Intel Xeon).", "r²SCAN+rVV10 single point on a slab, with a search for lower electronic states, 2 runs (84 to 86 atoms): 99 to 264 s each on 16 vCPUs (AMD EPYC, Intel Xeon).", "optB88-vdW single point on a slab, with a search for lower electronic states, 2 runs (84 to 86 atoms): 33 to 56 s each on 16 vCPUs (AMD EPYC, Intel Xeon).", "RPBE single point on a slab, with a search for lower electronic states, 2 runs (84 to 86 atoms): 31 to 37 s each on 16 vCPUs (AMD EPYC).", "rev-vdW-DF2 force constants of an adsorbate by finite differences in the DFT code (86 atoms): 176 s on 16 vCPUs (AMD EPYC)."]}